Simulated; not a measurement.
{"formula": "LaPt4GaAl2", "space_group": "R-3m", "property": "Bader charges", "method": {"name": "r²SCAN, with Bader's analysis of the density", "program": "our DFT code", "known_error": "In our tests on over 100 crystals, our DFT code's and VASP's mean charges of an element differed by 0.01 e in the median, and by about 0.3 e at most, in perchlorates, where our DFT code's match a calculation with all the electrons."}, "notes": ["Sites are numbered by element in the order of the structure's list, and are given only where an element's atoms differ by 0.05 e or more.", "A Bader charge is not an oxidation state: in a salt it's usually smaller, and in an alloy it also counts how the atoms share the space.", "Our own script averages the atoms' charges, and gives any maximum of the density on a bond between two like atoms of a non-metal or metalloid to those atoms.", "Electrons between the atoms, as in an electride, count as an atom's unless the density has a maximum there.", "The values leave out spin–orbit coupling."], "values": {"mean_charges_e": {"La": 1.7, "Pt": -1.66, "Ga": 0.9, "Al": 2.02}, "charges_of_unlike_sites_e": {"Pt1": -1.23, "Pt2": -2.09}, "mean_basin_volumes_Å3": {"La": 21.4, "Pt": 24.7, "Ga": 9.8, "Al": 6.3}}, "structure": {"cell": {"a": 4.271, "c": 27.078}, "sites": [["La", "3a", 0, 0, 0], ["Pt", "6c", 0, 0, 0.1365], ["Pt", "6c", 0, 0, 0.4065], ["Ga", "3b", 0, 0, 0.5], ["Al", "6c", 0, 0, 0.2388]], "relaxed_in": "r²SCAN", "starting_structure": "a calculated one from the Alexandria database"}, "ground_state": {"method": "r²SCAN", "program": "our DFT code", "energy_above_hull_meV_per_atom": 69, "magnetic_order": "none"}, "run_times": {"this_property": ["Our DFT code, r²SCAN single point with Bader charges (8 atoms, 722 k-points): 29 s on 4 vCPUs (AMD EPYC)."]}}